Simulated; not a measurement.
{"formula": "FeAl2O4", "space_group": "Fd-3m", "property": "relaxed structure and ground state", "method": {"name": "LDA", "program": "dft", "in_general": "The crystal is relaxed with density functional theory in a plane-wave PAW code, using LDA, the local density approximation, with spin. DFT starts from a learned potential's guess (PET-MAD or PET-OMat) where that lies near the starting structure, and from the starting structure too where the guess goes far. A few collinear magnetic orders are tried wherever a moment survives, and the relaxation keeps the starting symmetry unless such an order lowers it. All this is at 0 K, for perfectly ordered crystals, without zero-point energy, spin–orbit coupling, a Hubbard U or long-range dispersion forces.", "caveats": ["The ground state's runs didn't search the filling of the open d or f shell, so a state of lower energy, perhaps with a gap, may have been missed.", "Its PAW files were made for PBE, and in tests two programs' LDA formation energies typically differed by 0.01 eV per atom, and by 0.02 in oxides."]}, "caution": "Some of these results are doubtful; see the notes after them.", "values": {"volume_Å3_per_atom": 9.29, "density_g_per_cm3": 4.44, "formation_energy_eV_per_atom": -2.67, "band_gap_eV": 0.0, "magnetic_order": "antiferromagnetic", "net_spin_moment_μB_per_formula_unit": 0.0, "largest_atomic_spin_moment_μB": 3.05}, "structure": {"origin_choice": 2, "cell": {"a": 8.044}, "sites": [["Fe", "8a", 0.125, 0.125, 0.125], ["Al", "16d", 0.5, 0.5, 0.5], ["O", "32e", 0.2645, 0.2645, 0.2645]], "relaxed_in": "LDA", "starting_structure": "a calculated one from the Materials Project", "before_relaxation": {"space_group": "Fd-3m", "origin_choice": 2, "cell": {"a": 8.127}, "sites": [["Fe", "8a", 0.125, 0.125, 0.125], ["Al", "16d", 0.5, 0.5, 0.5], ["O", "32e", 0.2652, 0.2652, 0.2652]]}}, "notes_on_the_results": {"notes": ["Relaxed FeAl₂O₄: space group Fd-3m, 14 atoms in the primitive cell, 9.29 Å³ per atom, 4.44 g/cm³", "Neighbours: Fe has 4 O at 1.94 Å [FeO₄ tetrahedron]. Al has 6 O at 1.90 Å [AlO₆ octahedron, angles 83 to 97°]. O has 3 Al at 1.90 Å and 1 Fe at 1.94 Å. The shortest Al–Al distance is 2.84 Å, Fe–Al 3.33 Å and Fe–Fe 3.48 Å.", "Formation energy: −2.670 eV per atom, from hcp Fe (space group P6_3/mmc; LDA puts this form 160 meV per atom lower than bcc Fe), fcc Al (space group Fm-3m) and O₂ molecules.", "Magnetism: antiferromagnetic, with no net moment. Spins are opposed in all of the Fe–Fe pairs at 3.48 Å. The spins form alternating (100) layers, 2.0 Å apart. The moments within atomic spheres, whose radii are about 0.4 of each atom's shortest bond and so grow with it, are Fe ±3.05, O ±0.07 μB.", "This is the lowest state found from 14 collinear starts. On the structure relaxed from parallel spins, rougher runs with fewer k-points give the states these energies in meV per Fe, by the share of Fe–Fe pairs that are opposed: this order (all at 3.48 Å), −48; 3/4 at 3.48 Å, −29; half at 3.48 Å, −5.5; 1/4 at 3.48 Å, −2.3; parallel, 0. With the full k-points, and relaxed only where that promised a gain, this state lies 48 meV per Fe below parallel spins. Relaxing this order promised next to no gain, so its structure is the one to which the parallel start relaxed. The list leaves out the state without moments, which lies at +1700.", "The Fe ions lie on a symmetry axis with their d level partly filled. Uniform strains that split it led to no clearly lower state, but no run started from a Jahn–Teller distortion that alternates from ion to ion. So LDA could have missed a gap that needs such a distortion, or an order of the orbitals or charges.", "Band gap (LDA): none, so it is a metal. The density of states at the Fermi level, averaged over about 0.1 eV, is 1.08 per eV per atom."]}, "run_times": {"this_calculation": ["LDA single point, 23 runs: from 2 s (14 atoms, 5×5×5 k-mesh, light settings) to 2.3 min (14 atoms, 9×9×9 k-mesh, spin-polarised) on 4 vCPUs, summing to 5.6 min.", "LDA relaxation (14 atoms, 7×7×7 k-mesh, spin-polarised, 5 steps): 15 s on 16 vCPUs (AMD EPYC).", "LDA single point with band energies (14 atoms, 9×9×9 k-mesh, bands at 72 k-points, spin-polarised): 11 s on 16 vCPUs (AMD EPYC).", "Together these used 29 vCPU-minutes."]}}